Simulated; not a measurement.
{"formula": "Ba3SrSn12", "space_group": "Pmm2", "property": "Mössbauer parameters", "of": {"nucleus": "119Sn"}, "method": {"name": "r²SCAN", "program": "dft", "known_error": "In our tests its isomer shifts missed 27 measured ones by 0.12 mm/s on average, and its splittings were typically a quarter off, and too large for tin(II)."}, "notes": ["The parameters are for atoms at rest. Velocities are for the γ ray of 23.87 keV. The splitting has the sign of eQVzz, for the excited level's tabulated quadrupole moment Q of −132 mb (Stone, IAEA, INDC(NDS)-0833, 2021). A site's number counts its element's sites in the structure's order.", "The isomer shift is against CaSnO₃ or SnO₂, from the density at the nucleus by a straight line that is fitted to the measured shifts of 27 sites. How well it ranks similar crystals hasn't been tested.", "Spin–orbit coupling is left out, which can move the gradients at and beside Sn. In our tests it moved some heavy elements' by next to nothing, and Bi's in Bi₂Se₃ by over half.", "The remaining notes are on the crystal's structure and ground state.", "r²SCAN puts grey tin, the reference for Sn, about 0.1 eV per atom too far below white tin, the metal (against the real difference in Mehl et al., arXiv:2010.07168). So a metal's formation energy can be about 0.1 eV too high for each Sn atom, as our fit to measured intermetallics also finds, with a wide scatter. That changes its energy above the hull only where elemental Sn is a competing phase."], "structure": {"cell": {"a": 5.603, "b": 7.268, "c": 12.588}, "sites": [["Ba", "1a", 0, 0, 0], ["Ba", "1b", 0, 0.5, 0.5003], ["Ba", "1c", 0.5, 0, 0.6663], ["Sr", "1d", 0.5, 0.5, 0.1669], ["Sn", "1a", 0, 0, 0.4673], ["Sn", "1b", 0, 0.5, 0.9769], ["Sn", "1c", 0.5, 0, 0.1912], ["Sn", "1d", 0.5, 0.5, 0.6987], ["Sn", "2g", 0, 0.2112, 0.2604], ["Sn", "2g", 0, 0.2936, 0.7676], ["Sn", "2h", 0.5, 0.2094, 0.3986], ["Sn", "2h", 0.5, 0.2924, 0.9067]], "relaxed_in": "r²SCAN", "starting_structure": "a calculated one from the Materials Project"}, "values": {"sites": {"Sn1": {"isomer_shift_mm_per_s": 2.47, "quadrupole_splitting_mm_per_s": -0.81, "Vzz_1e21_V_per_m2": 9.61, "asymmetry": 0.31, "Vzz_axis": "along a"}, "Sn2": {"isomer_shift_mm_per_s": 2.5, "quadrupole_splitting_mm_per_s": -0.71, "Vzz_1e21_V_per_m2": 8.58, "asymmetry": 0.08, "Vzz_axis": "along a"}, "Sn3": {"isomer_shift_mm_per_s": 2.49, "quadrupole_splitting_mm_per_s": -0.72, "Vzz_1e21_V_per_m2": 8.44, "asymmetry": 0.38, "Vzz_axis": "along a"}, "Sn4": {"isomer_shift_mm_per_s": 2.46, "quadrupole_splitting_mm_per_s": -0.8, "Vzz_1e21_V_per_m2": 9.59, "asymmetry": 0.04, "Vzz_axis": "along a"}, "Sn5": {"isomer_shift_mm_per_s": 2.5, "quadrupole_splitting_mm_per_s": -0.71, "Vzz_1e21_V_per_m2": 8.53, "asymmetry": 0.23, "Vzz_axis": "along a"}, "Sn6": {"isomer_shift_mm_per_s": 2.47, "quadrupole_splitting_mm_per_s": -0.82, "Vzz_1e21_V_per_m2": 9.83, "asymmetry": 0.23, "Vzz_axis": "along a"}, "Sn7": {"isomer_shift_mm_per_s": 2.47, "quadrupole_splitting_mm_per_s": -0.76, "Vzz_1e21_V_per_m2": 9.06, "asymmetry": 0.18, "Vzz_axis": "along a"}, "Sn8": {"isomer_shift_mm_per_s": 2.48, "quadrupole_splitting_mm_per_s": -0.76, "Vzz_1e21_V_per_m2": 9.14, "asymmetry": 0.21, "Vzz_axis": "along a"}}, "mean_isomer_shift_mm_per_s": 2.48}, "ground_state": {"method": "r²SCAN", "program": "dft", "energy_above_hull_meV_per_atom": 42, "magnetic_order": "none"}, "notes_on_the_results": {"notes": ["At Sn1, a coarser mesh of k-points changes the quadrupole splitting by 0.07 mm/s.", "At Sn2, a coarser mesh of k-points changes the quadrupole splitting by 0.07 mm/s.", "At Sn3, a coarser mesh of k-points changes the quadrupole splitting by 0.08 mm/s.", "At Sn4, a coarser mesh of k-points changes the quadrupole splitting by 0.07 mm/s.", "At Sn5, a coarser mesh of k-points changes the quadrupole splitting by 0.08 mm/s.", "At Sn6, a coarser mesh of k-points changes the quadrupole splitting by 0.11 mm/s.", "At Sn7, a coarser mesh of k-points changes the quadrupole splitting by 0.09 mm/s.", "At Sn8, a coarser mesh of k-points changes the quadrupole splitting by 0.11 mm/s.", "By Löwdin's projections, Sn1's valence shell holds 1.53 s and 2.52 p electrons, of which the p orbital along the axis of Vzz holds 0.78 electrons, and the two across it 0.87 each on average; Sn4's valence shell holds 1.52 s and 2.52 p electrons, of which the p orbital along the axis of Vzz holds 0.78 electrons, and the two across it 0.87 each on average; Sn6's valence shell holds 1.52 s and 2.52 p electrons, of which the p orbital along the axis of Vzz holds 0.78 electrons, and the two across it 0.87 each on average. These counts move charge from anions to cations, so they compare only between sites with like neighbours, and to about 0.03 electron. In our tests an imbalance of under 0.2 electron followed the gradient poorly. In a few test crystals an s electron was worth about +3.6 mm/s of shift, and a p electron −0.4."]}, "run_times": {"this_property": ["r²SCAN single point with electric field gradients, 2 runs (16 atoms): 24 s (180 k-points) and 44 s (360 k-points) on 16 vCPUs (AMD EPYC).", "r²SCAN single point (16 atoms, 180 k-points): 34 s on 16 vCPUs (AMD EPYC).", "Together these used 27 vCPU-minutes."]}}